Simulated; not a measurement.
{"formula": "Sr2YAlTe5", "space_group": "Cmc2_1", "property": "point defect", "of": {"defect": "Al on Y's site"}, "method": {"name": "HSE06 supercell at one k-point, with the atoms held where r²SCAN+rVV10 left them after a search in PBEsol, and corrected for its size", "program": "VASP 6.6.1, with our DFT code for the band gap and the permittivities, and pydefect 0.10.1 for the correction", "known_error": "This sort of defect wasn't checked systematically, but donors' levels deeper than 0.1 eV were 0.3 eV from measured ones on average, and anion vacancies' 0.5 eV; it binds localised holes less deeply than our study in r²SCAN, by up to 2 eV in the widest gaps."}, "notes": ["Charges from +2 to −2 were calculated, in a supercell of 54 atoms whose images lie 11.9 Å apart. There, at one mean-value k-point, away from Γ, VASP relaxed 19 defect structures with PBEsol, and then, with r²SCAN+rVV10, the best at each charge that the defect held. A relaxation stops, often at its first step in the second functional, once it is predicted to gain under 4 meV more in the first or 8 meV in the second, and that gain is counted. One that runs out of steps may have up to 50 meV left. The size correction (after Kumagai and Oba) uses a static permittivity of 13.4 to 14.5 by axis.", "An electron that might trap itself beside it wasn't sought. Only the nearest neighbours are listed, so longer bonds may be left out.", "The remaining notes are on the crystal's structure and ground state.", "The gap in r²SCAN+rVV10 is typically 20 to 30% too narrow, by our tests.", "With spin–orbit coupling a gap in r²SCAN+rVV10 is usually too narrow, so it needn't be nearer the real one than the gap without."], "values": {"host_band_gap_eV": 1.76, "stable_charges": [0, -1], "transition_levels": [{"charges": "0/-1", "above_valence_band_eV": 1.64, "below_conduction_band_eV": 0.13}]}, "structure": {"cell": {"a": 4.361, "b": 19.802, "c": 13.788}, "sites": [["Sr", "4a", 0, 0.1196, 0], ["Sr", "4a", 0, 0.1237, 0.3566], ["Y", "4a", 0, 0.2044, 0.6563], ["Al", "4a", 0, 0.4393, 0.255], ["Te", "4a", 0, 0.0429, 0.6451], ["Te", "4a", 0, 0.2945, 0.0046], ["Te", "4a", 0, 0.3124, 0.3172], ["Te", "4a", 0, 0.3554, 0.6767], ["Te", "4a", 0, 0.5014, 0.4177]], "relaxed_in": "r²SCAN+rVV10", "starting_structure": "a calculated one from the Alexandria database"}, "ground_state": {"method": "r²SCAN+rVV10", "program": "our DFT code", "energy_above_hull_meV_per_atom": 9, "magnetic_order": "none"}, "notes_on_the_results": {"notes": ["VASP then ran HSE06 on five of the defect's structures and on the perfect cell, with the atoms held. Those are the states that were stable in r²SCAN or might become so, and the hybrid hasn't tested any other charge. The valence-band top is the perfect cell's highest level, moved by r²SCAN's step from its k-point to the true top, and the gap of 1.8 eV is HSE06's by our DFT code. These values leave out spin–orbit coupling, which narrows the ground state's gap by 0.24 eV.", "As the Fermi level rises through the gap, the defect's charge goes from 0 to −1. (0/−1) lies 1.64 eV above the valence-band top and 0.13 eV below the conduction-band bottom. No positive state was found to be stable in the gap (though the crossing (+2/0) lies only 0.04 eV inside the valence band).", "Counting from the valence-band top, the study from r²SCAN+rVV10's energies, in the same gap, has (+1/0) at 0.01 eV; (0/−1) at 1.58 eV. That study's energy at a charge of +1 isn't plain r²SCAN's, whose self-interaction tends to spread a carrier. The trapped hole's energy is taken from its orbital, as calculated in the same structure without that carrier.", "At a charge of 0, it has 5 Te at 2.68 to 2.90 Å, where Y had 6 Te at 3.00 to 3.20 Å (of which 1 Te is now 3.64 Å away), and lies 0.3 Å off the site. At a charge of −1, with one unpaired electron and 38% of the atoms' spin on one Al, it has 6 Te at 2.78 to 3.23 Å, where Y had 6 Te at 3.00 to 3.20 Å."]}, "run_times": {"this_property": ["Our DFT code, r²SCAN single point, 2 runs (18 atoms): 27 s (20 k-points) and 69 s (80 k-points) on 4 vCPUs (AMD EPYC).", "Our DFT code, r²SCAN single point with band energies (18 atoms, 20 k-points, bands at 54 k-points): 29 s on 16 vCPUs (AMD EPYC).", "Our DFT code, r²SCAN single point with band energies, 3 runs (18 atoms): from 31 s (20 k-points, bands at 10 k-points) to 64 s (60 k-points, bands at 4 k-points) on 4 vCPUs, summing to 2.1 min.", "Our DFT code, HSE06 single point (18 atoms, 24 k-points): 4.6 min on 32 vCPUs (Intel Xeon).", "Our DFT code, r²SCAN DFPT Γ-point phonons, permittivity and Born charges with their ground state (18 atoms, 24 k-points, 162-point k-mesh for the density and further k-points of its own for the field's response): 4.7 min on 16 vCPUs (Intel Xeon).", "pydefect, finite-size charge corrections, 34 runs: 2 to 5 s each on 4 vCPUs, summing to 95 s.", "Its runs, timed or not, include those on the perfect crystal, and the semilocal search for the defect's structures."]}}